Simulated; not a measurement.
{"formula": "Ag7SiF12", "space_group": "R-3", "property": "relaxed structure and formation energy", "method": {"name": "r²SCAN", "program": "dft", "known_error": "On oxides and halides in our tests, it missed measured formation enthalpies by 0.07 eV per atom and volumes by 1% on average. Its competing phases and elements may have used any of our builds. Put on one zero, their energies agreed within 0.13 meV per atom in nine of ten, but about one magnetic run in fifty ended in another state."}, "notes": ["The hull is built from a list of measured and predicted phases of these elements, in the same method. Most of those were relaxed by a learned potential and then loosely by DFT, which in a few left the potential's cell as it was.", "In our tests the cohesive energies of 22 transition metals missed by 0.4 eV per atom on average, and a compound carries its elements' errors in proportion.", "The states at the Fermi level are averaged over about 0.1 eV.", "A label such as Ag1 counts that element's sites, in the structure's order.", "The formation energy is relative to fcc Ag, diamond Si and F₂ molecules.", "Our list of phases has no other structure of this formula, so none was compared.", "Without a U, r²SCAN can turn an insulating oxide or halide with moments into a metal.", "r²SCAN can give a metal moments that are too large, or that the real one lacks, and can choose the wrong order."], "caution": "Some of these results are doubtful; see the notes after them.", "structure": {"cell": {"a": 12.475, "c": 6.453}, "sites": [["Ag", "3a", 0, 0, 0], ["Ag", "18f", -0.0059, 0.4235, 0.1749], ["Si", "3b", 0, 0, 0.5], ["F", "18f", 0.0149, 0.1169, 0.6545], ["F", "18f", 0.0611, 0.4373, 0.7884]], "relaxed_in": "r²SCAN", "before_relaxation": {"source": "a calculated one from the Alexandria database", "space_group": "R-3", "cell": {"a": 13.039, "c": 6.49}, "sites": [["Ag", "3a", 0, 0, 0], ["Ag", "18f", 0.0019, 0.4263, 0.1804], ["Si", "3b", 0, 0, 0.5], ["F", "18f", 0.0083, 0.1109, 0.6562], ["F", "18f", 0.0442, 0.4347, 0.7733]]}}, "values": {"formation_energy_eV_per_atom": -1.707, "energy_above_hull_meV_per_atom": 69, "cohesive_energy_eV_per_atom": 3.47, "band_gap_eV": 0.0, "states_at_fermi_level_per_eV_per_atom": 0.23, "unenhanced_sommerfeld_coefficient_mJ_per_K2_per_mol_of_atoms": 0.55, "density_g_per_cm3": 5.79, "volume_Å3_per_atom": 14.5, "magnetic_order": "ferromagnetic", "kind_of_order_is_decided_in_this_method": false, "net_moment_μB_per_formula_unit": 0.98, "dimensions_of_bonding": 3, "is_polar": false, "nearest_neighbours_Å": {"Si–F": 1.7, "Ag–F": 2.18}, "neighbours": {"Ag1": "6 F at 2.62 Å", "Ag2": "6 F at 2.18 to 2.72 Å and 3 Ag (1 at 2.91 and 2 at 2.95 Å)", "Si": "6 F at 1.70 Å [SiF₆ octahedron]", "F1": "1 Si at 1.70 Å and 3 Ag (1 at 2.61, 1 at 2.62 and 1 at 2.72 Å)", "F2": "4 Ag at 2.18 to 2.61 Å"}, "shortest_distances_of_other_pairs_Å": {"Ag–Si": 3.23}, "lowest_mixture_of_other_formulas": [{"formula": "Ag2SiF6", "space_group": "C2/m", "share_of_atoms": 0.45, "formation_energy_eV_per_atom": -2.465, "structure_is_from": "Alexandria"}, {"formula": "Ag3F4", "space_group": "I-42d", "share_of_atoms": 0.35, "formation_energy_eV_per_atom": -1.241, "structure_is_by_analogy": true}, {"formula": "AgF", "space_group": "P6_3/mmc", "share_of_atoms": 0.2, "formation_energy_eV_per_atom": -1.159, "structure_is_from": "our own calculations"}], "energy_above_that_mixture_meV_per_atom": 69}, "notes_on_the_results": {"notes": ["DFT reaches this structure both by itself and after a learned potential has taken the relaxation's first steps. No distortion of lower symmetry was looked for, except any that an order of spins or orbitals brings, so the crystal may be unstable against one.", "Through its 6 F, Ag1 shares faces with 2 Si, and corners with 12 Ag (Ag–F–Ag 91 to 141°). Through its 6 F, Ag2 shares faces with 2 Ag, an edge with 1 Ag, and corners with 8 Ag (Ag–F–Ag 91 to 147°) and 2 Si. Through its 6 F, Si shares faces with 2 Ag, and corners with 12 Ag.", "The AgF in the mixture lies 20 meV per atom below a measured form, which is in space group Fm-3m (COD 9008598).", "The magnetic order is undecided, since the lowest states are too close to rank with confidence.", "Its Fermi level lies about 0.3 eV below a gap of about 1.0 eV, with 1 hole between them for every 20 atoms."]}, "run_times": {"relaxation_and_ground_state": ["The learned potential PET-MAD, first guess at the structure, which DFT may not use (20 atoms): 15 s on 4 vCPUs (AMD EPYC).", "r²SCAN single point, 3 runs (20 atoms): from 18 s (112 k-points, light settings) to 20 s (32 k-points, spin-polarised) on 4 vCPUs (AMD EPYC), summing to 58 s.", "r²SCAN single point, 10 runs (spin-polarised, light settings): from 7 s (20 atoms, 128 k-points) to 41 s (40 atoms, 64 k-points) on 16 vCPUs (AMD EPYC), summing to 2.9 min.", "r²SCAN relaxation, 4 runs (20 atoms): from 16 s (54 k-points, spin-polarised, 7 steps) to 39 s (135 k-points, spin-polarised, 9 steps) on 16 vCPUs (AMD EPYC), summing to 1.9 min.", "r²SCAN single point with band energies, 2 runs (20 atoms, 320 k-points, spin-polarised): 24 s (bands at 13 k-points) and 49 s (bands at 168 k-points) on 16 vCPUs (AMD EPYC).", "Together these used 1.7 vCPU-hours."]}}